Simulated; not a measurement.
{"formula": "BaCuAmSe3", "space_group": "Cmcm", "property": "magnetic ground state among collinear orders", "method": {"name": "r²SCAN+rVV10", "program": "dft", "known_error": "On compounds of Ce, Yb and the actinides in our tests, it told rightly whether a magnet has a net moment or is an antiferromagnet in 29 of 41, and gave moments to 30 of 43 that have no magnetic order."}, "notes": ["The moments are spins alone, and a site's is that within a sphere whose radius is about 0.4 of its atom's shortest bond.", "A label such as Se1 counts that element's sites, in the structure's order.", "The values with spin–orbit coupling rest on a further run, with no atom moved and the spins started along c. All the others leave it out.", "The polarisation is averaged over about 0.1 eV.", "Nearly all the compounds of Am from which the hull is built are copies of like elements' compounds, so a missing competing phase is likelier than usual.", "A partly filled 5f shell has several states in r²SCAN, and a calculation can end in one that is up to 0.1 eV per atom above the lowest, with another gap and another ranking of the magnetic orders. In our tests against measurement, r²SCAN bound trivalent americium too weakly, by about 0.8 eV for each Am atom, and tetravalent by 0.4. So it can make americium divalent where it really isn't.", "The moments on americium are the spins alone, without the orbital moment. In trivalent americium, the usual kind, the orbital moment cancels the spin, so americium may really have no moment.", "r²SCAN+rVV10 can give a metal moments that are too large, or that the real one lacks, and can choose the wrong order."], "caution": "Some of these results are doubtful; see the notes after them.", "values": {"magnetic_order": "ferromagnetic", "kind_of_order_is_decided_in_this_method": false, "net_moment_μB_per_formula_unit": 6.0, "magnetisation_T": 0.44, "site_moments_μB": {"Cu": -0.08, "Am": 6.0, "Se1": -0.08, "Se2": -0.07}, "spin_polarisation_at_fermi_level_percent": 100, "whole_band_gap_of_the_insulating_spin_eV": 1.8, "with_spin_orbit": {"sizes_of_spin_moments_μB": {"Am": 5.79}, "net_spin_moment_μB_per_formula_unit": 5.86}, "without_it_on_the_same_k_points": {"sizes_of_spin_moments_μB": {"Am": 6.0}, "net_spin_moment_μB_per_formula_unit": 6.0}, "list_of_orders": [{"order": "parallel spins", "energy_meV_per_magnetic_atom": 0}, {"order": "spins opposed in none of the Am–Am pairs at 4.20 Å, none at 5.42 Å and all at 7.22 Å", "energy_meV_per_magnetic_atom": 2.1}, {"order": "spins opposed in none of the Am–Am pairs at 4.20 Å, half at 5.42 Å and all at 7.22 Å", "energy_meV_per_magnetic_atom": 19.9}, {"order": "spins opposed in none of the Am–Am pairs at 4.20 Å, half at 5.42 Å and none at 7.22 Å", "energy_meV_per_magnetic_atom": 20}, {"order": "spins opposed in none of the Am–Am pairs at 4.20 Å, all at 5.42 Å and all at 7.22 Å", "energy_meV_per_magnetic_atom": 42}]}, "structure": {"cell": {"a": 4.204, "b": 13.818, "c": 10.841}, "sites": [["Ba", "4c", 0, 0.2551, 0.25], ["Cu", "4c", 0, 0.5346, 0.25], ["Am", "4a", 0, 0, 0], ["Se", "4c", 0, 0.9358, 0.25], ["Se", "8f", 0, 0.3619, 0.5669]], "relaxed_in": "r²SCAN+rVV10", "starting_structure": "a guess, made by putting other elements into another crystal's structure, with its cell estimated from like compounds, by learned potentials and a fit to DFT's volumes"}, "ground_state": {"method": "r²SCAN+rVV10", "program": "dft", "energy_above_hull_meV_per_atom": 0}, "notes_on_the_results": {"notes": ["By their coarse meshes of k-points, the list's energies can be several meV off.", "The magnetic order is undecided, since the lowest states are too close to rank with confidence. One of them has opposed spins and no net moment, and the values are for another. The pairs that Se bridges at over 140° are Am–Se–Am at 5.42 Å (144°).", "This is the lowest state found from ten collinear starts. The list's distances and energies, per Am, are from rougher runs with fewer k-points, on the structure relaxed from parallel spins. With the full k-points, and relaxed only where that promised a gain, the best other state lies 2.6 meV per Am higher. The list leaves out further states, from +35 up.", "It is a half-metal, with its gap in the minority spin. r²SCAN puts the filled 5f levels of americium too high and the empty ones too low, which can close a gap, and then makes its magnetic order and spin polarisation unreliable.", "Spin–orbit coupling takes the ground state's density of states at the Fermi level from 0.46 to 0.66 per eV per atom. So large a change may come from a sharp peak, and is then unreliable."]}}